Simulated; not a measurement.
{"formula": "CaZnHf2N4", "space_group": "Cmcm", "property": "Bader charges", "method": {"name": "r²SCAN, with Bader's analysis of the density", "program": "our DFT code", "known_error": "In our tests on over 100 crystals, our DFT code's and VASP's mean charges of an element differed by 0.01 e in the median, and by about 0.3 e at most, in perchlorates, where our DFT code's match a calculation with all the electrons."}, "notes": ["Sites are numbered by element in the order of the structure's list, and are given only where an element's atoms differ by 0.05 e or more.", "A Bader charge is not an oxidation state: in a salt it's usually smaller, and in an alloy it also counts how the atoms share the space.", "Our own script averages the atoms' charges, and gives any maximum of the density on a bond between two like atoms of a non-metal or metalloid to those atoms.", "The values leave out spin–orbit coupling."], "structure": {"cell": {"a": 3.261, "b": 10.864, "c": 11.288}, "sites": [["Ca", "4c", 0, 0.1016, 0.25], ["Zn", "4c", 0, 0.8375, 0.25], ["Hf", "8f", 0, 0.3669, 0.0507], ["N", "4a", 0, 0, 0], ["N", "4c", 0, 0.4402, 0.25], ["N", "8f", 0, 0.2608, 0.6049]], "relaxed_in": "r²SCAN", "starting_structure": "a calculated one from the Alexandria database"}, "values": {"mean_charges_e": {"Ca": 1.51, "Zn": 0.94, "Hf": 2.39, "N": -1.81}, "charges_of_unlike_sites_e": {"N1": -1.86, "N2": -1.77, "N3": -1.8}, "mean_basin_volumes_Å3": {"Ca": 12.2, "Zn": 9.4, "Hf": 10.7, "N": 14.3}}, "ground_state": {"method": "r²SCAN", "program": "our DFT code", "energy_above_hull_meV_per_atom": 57, "magnetic_order": "none"}, "notes_on_the_results": {"notes": ["The remaining notes are on the crystal's structure and ground state.", "At its size, the gap in r²SCAN is typically 20 to 40% too narrow, by our tests, and can be under half the real one."]}, "run_times": {"this_property": ["Our DFT code, r²SCAN single point with Bader charges (16 atoms, 192 k-points): 37 s on 4 vCPUs (AMD EPYC)."]}}